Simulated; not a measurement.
{"formula": "C19H12CoN4O4", "space_group": "Cc", "property": "magnetic ground state among collinear orders", "method": {"name": "r²SCAN+rVV10", "program": "dft", "known_error": "On insulators without a U in our tests, it told rightly whether a magnet has a net moment or is an antiferromagnet in 124 of 135, missed measured ordered moments by 0.4 μB on average, and gave an order to 9 of 22 that really have none. Its competing phases and elements may have used any of our builds. Put on one zero, their energies agreed within 0.13 meV per atom in nine of ten, but about one magnetic run in fifty ended in another state."}, "notes": ["The moments are spins alone, and a site's is that within a sphere whose radius is about 0.4 of its atom's shortest bond.", "A label such as O2 counts that element's sites, in the structure's order.", "Without a U, the gap in r²SCAN+rVV10 of a compound with moments on an open d shell can be several times too narrow."], "caution": "Some of these results are doubtful; see the notes after them.", "values": {"magnetic_order": "ferromagnetic", "kind_of_order_is_decided_in_this_method": false, "net_moment_μB_per_formula_unit": 3.0, "magnetisation_T": 0.088, "site_moments_μB": {"Co": 2.52, "O2": 0.04, "N1": 0.04, "N2": 0.04, "N4": 0.03}, "list_of_orders": [{"order": "spins opposed in half of the Co–Co pairs at 6.52 Å and half at 7.96 Å", "energy_meV_per_magnetic_atom": -0.1}, {"order": "spins opposed in all of the Co–Co pairs at 6.52 Å and none at 7.96 Å", "energy_meV_per_magnetic_atom": -0.1}, {"order": "spins opposed in all of the Co–Co pairs at 6.52 Å and all at 7.96 Å", "energy_meV_per_magnetic_atom": 0.0}, {"order": "spins opposed in all of the Co–Co pairs at 6.52 Å and half at 7.96 Å", "energy_meV_per_magnetic_atom": 0.0}, {"order": "parallel spins", "energy_meV_per_magnetic_atom": 0}]}, "structure": {"cell": {"a": 9.929, "b": 23.45, "c": 7.774, "beta": 118.75}, "sites": [["Co", "4a", 0.0019, 0.1116, -0.008], ["C", "4a", 0.0083, 0.4353, 0.5863], ["C", "4a", 0.0154, 0.2925, 0.0529], ["C", "4a", 0.0218, 0.2336, 0.0794], ["C", "4a", 0.0814, 0.4489, 0.1506], ["C", "4a", 0.0827, 0.2072, 0.273], ["C", "4a", 0.1326, 0.1218, 0.4396], ["C", "4a", 0.1306, 0.2382, 0.4455], ["C", "4a", 0.1478, 0.4547, 0.6056], ["C", "4a", 0.185, 0.487, 0.1396], ["C", "4a", 0.1817, 0.1493, 0.6182], ["C", "4a", 0.182, 0.2085, 0.62], ["C", "4a", 0.2488, 0.4156, 0.5735], ["C", "4a", 0.2546, 0.0459, 0.0764], ["C", "4a", 0.3314, 0.4674, 0.1633], ["C", "4a", 0.4063, 0.0268, 0.0993], ["C", "4a", 0.3988, 0.2237, 0.2075], ["C", "4a", 0.4098, 0.2818, 0.2444], ["C", "4a", 0.4442, 0.0313, 0.6314], ["C", "4a", 0.453, 0.1859, 0.3645], ["O", "4a", 0.1671, 0.0093, 0.0869], ["O", "4a", 0.2209, 0.0988, 0.0455], ["O", "4a", 0.2153, 0.3644, 0.5283], ["O", "4a", 0.3825, 0.4167, 0.2115], ["N", "4a", 0.0866, 0.1499, 0.2717], ["N", "4a", 0.377, 0.4375, 0.5817], ["N", "4a", 0.4136, 0.4935, 0.6308], ["N", "4a", 0.4705, 0.3029, 0.4266], ["H", "4a", 0.0591, 0.3202, 0.1797], ["H", "4a", 0.1136, 0.4045, 0.1801], ["H", "4a", 0.1292, 0.0756, 0.4308], ["H", "4a", 0.1303, 0.2843, 0.4468], ["H", "4a", 0.2161, 0.1247, 0.7509], ["H", "4a", 0.2196, 0.2322, 0.7552], ["H", "4a", 0.3479, 0.2078, 0.0586], ["H", "4a", 0.3649, 0.0601, 0.6444], ["H", "4a", 0.3696, 0.3132, 0.1276], ["H", "4a", 0.4442, 0.1403, 0.3383], ["H", "4a", 0.4808, 0.1096, 0.0574], ["H", "4a", 0.5166, 0.4963, 0.1378]], "relaxed_in": "r²SCAN+rVV10", "starting_structure": "a measured one from the Crystallography Open Database"}, "ground_state": {"method": "r²SCAN+rVV10", "program": "dft", "energy_above_hull_meV_per_atom": 221}, "notes_on_the_results": {"notes": ["By their coarse meshes of k-points, the list's energies can be several meV off.", "The lowest orders that were compared lie within 1 meV per magnetic atom of each other, so in this method the crystal would order only below about 10 K, if at all, unless other pairs of spins couple more strongly.", "The magnetic order is undecided, since the lowest states are too close to rank with confidence. One of them has opposed spins and no net moment, and the values are for another.", "This is the lowest state found from ten collinear starts. The list's distances and energies, per Co, are from rougher runs with fewer k-points, on the structure relaxed from parallel spins. The differences below zero are too small for those runs to tell, and the lowest had no final run. The list leaves out further states, from 0.0 up."]}}